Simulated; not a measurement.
{"formula": "Ir3Se8", "space_group": "R-3", "property": "dilute substitutional solute", "of": {"solute": "Al"}, "method": {"name": "r²SCAN supercell, relaxed in a fixed cell and corrected for its strain", "program": "dft", "known_error": "In pure non-magnetic metals, plain r²SCAN missed 22 measured heats of solution by 0.13 eV on average and up to 0.5, 32 changes of volume by 0.6 Å³ and up to 3.8, with transition metals' the worst, and 18 bindings with a vacancy by 0.07 eV and up to 0.2, and all three heats at saturation were 0.3 to 0.7 eV too high; no compound was checked."}, "notes": ["One atom of Al took the place of one of Ir or Se in a supercell of 77 atoms that repeats every 10.4 Å, and the atoms were relaxed in the fixed cell. Each of three unlike sites was calculated.", "An element's sites are numbered in the order in which the structure lists them.", "The values leave out spin–orbit coupling."], "structure": {"cell": {"a": 8.519, "c": 10.394}, "sites": [["Ir", "9d", 0.5, 0, 0.5], ["Se", "6c", 0, 0, 0.1264], ["Se", "18f", 0.0101, 0.2571, 0.3733]], "relaxed_in": "r²SCAN", "starting_structure": "a calculated one from the Materials Project"}, "values": {"replaces": "Ir", "heat_of_solution_from_its_element_eV": -1.93, "chemical_potential_of_the_replaced_atom_for_that_heat_from_its_element_eV": -1.3, "heat_of_solution_at_saturation_eV": 0.58, "change_of_volume_Å3_per_solute_atom": 4.2}, "ground_state": {"method": "r²SCAN", "program": "dft", "energy_above_hull_meV_per_atom": 0, "magnetic_order": "none"}, "notes_on_the_results": {"notes": ["Its heat of solution on Ir is −1.93 eV, counted from fcc Al (space group Fm-3m), so dissolving it gives off heat. That is for the growth of the host that favours the solute most, with a chemical potential, counted from the element at 0 K, of −1.30 eV for Ir, in equilibrium with elemental Se. The heat would be −1.72 eV on Se1 and −0.54 eV on Se2, in the growth that favours each. So those differences needn't be site preferences. The Al prefers the site of Ir to that of Se1 by 0.29 eV where the host is grown poorest in Ir, and the site of Ir to that of Se1 by 0.01 eV where it is poorest in Se. At saturation the heat on Ir is 0.58 eV, with chemical potentials, counted from the elements at 0 K, of −2.51 eV for Al and −1.30 eV for Ir, in equilibrium with elemental Se and solid Al₂Se₃ from the Materials Project. The higher the heat at saturation, the less dissolves.", "With the Al on Ir, relaxing moves the nearest atoms: 6 Se by 0.03 Å outwards on average. The Al stays on the site, and as nearest neighbours has 6 Se at 2.50 to 2.56 Å. By the cell's stress and the host's bulk modulus, each atom of Al would swell the crystal by 4.2 Å³, or 21% of a mean atom's volume. This state has no moments, and no run started with one on the solute.", "On Se1 the Al would change the volume by −0.8 Å³, and has 3 Ir at 2.51 Å and 1 Se at 2.51 Å. On Se2 it would change the volume by +1.8 Å³, and has 1 Se at 2.38 Å and 2 Ir at 2.41 Å.", "No site between the atoms was calculated. Each cell was relaxed again after the Al had been pushed 0.3 Å off its place, so that no symmetry could hold it. That gained no more than 0.02 eV. A lower form may still have been missed. Zero-point motion and the entropy of vibrations are left out."]}, "run_times": {"this_property": ["Choice of a supercell: 2 s on 16 vCPUs (Intel Xeon).", "r²SCAN single point, 9 runs: from 10 s (11 atoms, 784 k-points) to 9.0 min (77 atoms, 112 k-points) on 16 vCPUs, summing to 30 min.", "r²SCAN relaxation in a fixed cell, 9 runs (77 atoms, 3×3×3 k-mesh): from 2.1 min (6 steps) to 7.2 min (8 steps) on 16 vCPUs, summing to 39 min.", "Together these used 18 vCPU-hours.", "Its runs, timed or not, include those on the perfect crystal, but not any shared ones behind its elements' energies and its competing phases."]}}